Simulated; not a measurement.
{"formula": "KCdPuTe3", "space_group": "Cmcm", "property": "orbital make-up of the electronic states", "method": {"name": "r²SCAN+rVV10, with Löwdin's projections of the states", "program": "our DFT code", "known_error": "In our tests on 61 crystals, our DFT code and VASP agreed within 0.05 eV on a centre and 1 point on a share nine times in ten, but another choice of orbitals often changes a share by 10 to 60% of itself, and typically moves a centre by 0.1 eV, or by 0.3 for an early metal's d and 0.7 for a metal's p."}, "notes": ["Our DFT code projects the states on free atoms' orbitals, made orthogonal by Löwdin's method, and our own script averages over energy, so counts and shares are approximate.", "A shell's centre is the mean energy of the middle 80% of its filled states, over all its element's atoms, and its marks are the means around their 10% and 90% points. Its count includes its share of the bonds, so a formally empty shell has one too.", "In our tests against measurement (in arXiv:1505.05245 and arXiv:2007.11150), r²SCAN put the d states of Zn and Cd 1.6 to 3.2 eV too high.", "Energies are from the valence-band top, and states are counted down to −12 eV, or −17 for K 3p, Cd 4d, Pu 6d, Te 5s and Te 5p. A shell may have gaps between its marks, so its centre is a mean and needn't be a level. Weight in a distant band can pull a mark far out, and the centre too.", "In reality the 5f states of Pu are much changed by spin–orbit coupling and by correlation, which are left out, so their figures are only a rough guide.", "The shares of the highest filled and the lowest empty state are means over any states that are degenerate with them. Those within 0.3 eV can differ, since a flatter band nearby can outweigh that state.", "The rest of the states lies in shells that aren't named, such as most elements' outer s, or in no orbital, as between the atoms. Most metals' empty p shells aren't projected on, so their neighbours' counts and shares take in part of that weight.", "The d shell of Pu is wide enough to take in part of the neighbours' states, so its weight in the filled states can be too high.", "These states are calculated without spin–orbit coupling, which would split Te 5p.", "The remaining notes are on the crystal's structure and ground state.", "A partly filled 5f shell has several states in r²SCAN, and a calculation can end in one that is up to 0.1 eV per atom above the lowest, with another gap and another ranking of the magnetic orders.", "r²SCAN+rVV10 can choose the wrong magnetic order, or give one to a crystal that really has none."], "caution": "The crystal's structure or ground state is in some doubt; see the notes after the results.", "values": {"filled_shells": {"K 3p": {"electrons_per_atom": 6.0, "centre_eV": -14.42, "lower_mark_eV": -14.5, "upper_mark_eV": -14.4}, "Cd 4d": {"electrons_per_atom": 10.0, "centre_eV": -8.98, "lower_mark_eV": -9.5, "upper_mark_eV": -8.8}, "Pu 6d": {"electrons_per_atom": 2.2, "centre_eV": null, "lower_mark_eV": null, "upper_mark_eV": -1.6}, "Pu 5f": {"electrons_per_atom": 5.4, "centre_eV": -0.88, "lower_mark_eV": -1.9, "upper_mark_eV": -0.3}, "Te 5s": {"electrons_per_atom": 1.7, "centre_eV": -10.82, "lower_mark_eV": -11.5, "upper_mark_eV": -8.2}, "Te 5p": {"electrons_per_atom": 4.7, "centre_eV": -2.2, "lower_mark_eV": -3.9, "upper_mark_eV": -1.1}}, "shares_within_0.3_eV_of_the_valence_band_top_percent": {"Pu 5f": 58, "Te 5p": 37, "Pu 6d": 2, "the rest": 2}, "shares_within_0.3_eV_of_the_conduction_band_bottom_percent": {"Pu 5f": 88, "Te 5p": 7, "Pu 6d": 2, "the rest": 2}, "shares_of_the_highest_filled_state_percent": {"Te 5p": 59, "Pu 5f": 37, "Cd 4d": 1, "the rest": 3}, "shares_of_the_lowest_empty_state_percent": {"Pu 5f": 93, "Te 5p": 4, "the rest": 3}, "other_spins_edge_below_the_valence_band_top_eV": 0.65, "other_spins_edge_above_the_conduction_band_bottom_eV": 1.21, "top_and_bottom_have_opposite_spins": false}, "structure": {"cell": {"a": 4.529, "b": 15.479, "c": 11.875}, "sites": [["K", "4c", 0, 0.2455, 0.25], ["Cd", "4c", 0, 0.5356, 0.25], ["Pu", "4a", 0, 0, 0], ["Te", "4c", 0, 0.9216, 0.25], ["Te", "8f", 0, 0.3642, 0.5546]], "relaxed_in": "r²SCAN+rVV10", "starting_structure": "a calculated one from the Alexandria database"}, "ground_state": {"method": "r²SCAN+rVV10", "program": "our DFT code", "energy_above_hull_meV_per_atom": 4, "magnetic_order": "ferromagnetic", "kind_of_order_is_decided_in_this_method": false}, "notes_on_the_results": {"notes": ["Part of Pu 6d lies far down, among the s bands, which pull its lower mark down to −11.0 eV, and can pull its centre too, which comes out at −3.83 eV, so neither is given as a value.", "The highest energy at which K 3p holds most of the states is −14.37 eV, and the next band begins 2.60 eV above that.", "The remaining notes are on the crystal's structure and ground state.", "The ground state's moments on plutonium are the spins alone, without the orbital moments that spin–orbit coupling brings. The real moments on plutonium, and their order, may be quite different, or they may vanish.", "The magnetic order is undecided, since the lowest states are too close to rank with confidence.", "The gap depends on the order: in r²SCAN+rVV10 and on the same k-points, another state, with opposed spins and no net moment, has a gap that is 0.10 eV wider.", "In r²SCAN+rVV10, a gap as narrow as this crystal's is often half the real one, or less."]}, "run_times": {"this_property": ["Our DFT code, r²SCAN+rVV10 single point with density of states (12 atoms, 147 k-points, 845-point k-mesh for the density of states, spin-polarised): 4.2 min on 16 vCPUs (Intel Xeon)."]}}